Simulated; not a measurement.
{"formula": "InTa5S8", "space_group": "C2/m", "property": "band gap", "method": {"name": "HSE06, without phonons or spin–orbit coupling, but for the values that name the coupling", "program": "dft", "known_error": "In our tests HSE06 closed several narrow gaps, of up to 0.3 eV, and an optical one of 0.75 eV. A zero can also be false where the real crystal has a lower symmetry."}, "notes": ["The calculation keeps the crystal's symmetry, so it could miss a gap that needs orbitals or charges to order, or atoms to pair."], "values": {"band_gap_eV": 0.0, "band_gap_with_spin_orbit_eV": 0.0}, "structure": {"cell": {"a": 17.757, "b": 3.331, "c": 9.334, "beta": 106.26}, "sites": [["In", "2a", 0, 0, 0], ["Ta", "2d", 0, 0.5, 0.5], ["Ta", "4i", 0.1805, 0, 0.5006], ["Ta", "4i", 0.2121, 0, 0.8726], ["S", "4i", 0.083, 0, 0.6645], ["S", "4i", 0.2506, 0, 0.3086], ["S", "4i", 0.3517, 0, 0.0066], ["S", "4i", 0.4121, 0, 0.664]], "relaxed_in": "r²SCAN", "starting_structure": "a calculated one from the Alexandria database"}, "ground_state": {"method": "r²SCAN", "program": "dft", "energy_above_hull_meV_per_atom": 91, "band_gap_eV": 0.0, "band_gap_with_spin_orbit_eV": 0.0, "magnetic_order": "none"}, "notes_on_the_results": {"notes": ["When HSE06 is made self-consistent with spin–orbit coupling, there is still no gap."]}, "run_times": {"this_property": ["HSE06 single point with band energies (14 atoms, 60 k-points, bands at 14 k-points): 47 s on 16 vCPUs (Intel Xeon).", "HSE06 single point (14 atoms, 60 k-points): 31 s on 16 vCPUs (Intel Xeon).", "r²SCAN+SOC single point with band energies (14 atoms, 120 k-points, with a search for the band edges over many further k-points): 88 s on 16 vCPUs (Intel Xeon).", "HSE06+SOC single point with band energies (14 atoms, 60 k-points, bands at 5 k-points): 5.5 min on 32 vCPUs (Intel Xeon).", "Together these used 3.6 vCPU-hours."]}}